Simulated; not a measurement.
{"series": "Responses to fields and strains: GaN with 20 X on cation sites, in a cell of 48 formula units, stress-free", "what_changes": "the element X", "about": "These values are gathered from the members' own records, and the series may have further members that aren't given here. A pair of members is compared in the methods that have both. The methods disagree on it if two put it in opposite orders, each by more than any stated margin, and it's otherwise too close to tell if one is within that margin. Signs are counted likewise. A percentage is null where the mean size is within the margin. Agreement between methods doesn't show that they're right.", "quantities": [{"quantity": "the wurtzite phase's static permittivity along c", "methods_and_checks": ["DFT, for one domain at 0 K, from structures that the learned potential PET-MAD proposed. Each functional has its own relaxations. Against measurements, the static permittivity of stress-free cells in r²SCAN+rVV10 had errors of +0 to +1% (2 values) in GaN."], "members": [{"member": "Sc", "r²SCAN+rVV10": 13.78, "r²SCAN": 13.78, "PBEsol": 14.56, "LDA": 14.25, "HSE06": 13.27}, {"member": "Y", "r²SCAN+rVV10": 15.26, "r²SCAN": 15.32, "PBEsol": 16.04, "LDA": 15.6, "HSE06": 14.81}, {"member": "Gd", "r²SCAN+rVV10": 15.12, "r²SCAN": 15.23, "PBEsol": 15.88, "LDA": 15.48, "HSE06": 14.69}, {"member": "La", "r²SCAN+rVV10": 21.71, "PBEsol": 23.12, "LDA": 23.45, "HSE06": 20.74}, {"member": "Lu", "r²SCAN+rVV10": 13.1, "r²SCAN": 13.12, "PBEsol": 13.77, "LDA": 13.39, "HSE06": 12.87}, {"member": "In", "r²SCAN+rVV10": 12.18, "r²SCAN": 12.29, "PBEsol": 13.27, "LDA": 12.54, "HSE06": 11.53}, {"member": "Er", "r²SCAN+rVV10": 14.05, "r²SCAN": 14.07, "PBEsol": 14.75, "LDA": 14.37, "HSE06": 13.69}], "agreement": {"margin": 0.05, "all methods": {"on_each_member's_sign": {"agree": 7, "disagree": 0}, "on_each_pair's_order": {"agree": 21, "disagree": 0}}, "PBEsol against r²SCAN+rVV10": {"on_each_member's_sign": {"agree": 7, "disagree": 0}, "on_each_pair's_order": {"agree": 21, "disagree": 0}, "mean_difference": 0.884, "mean_absolute_difference_as_percent_of_the_mean_size": 5.9, "mean_absolute_difference_in_changes_between_members_as_percent_of_their_mean_size": 8.8}, "LDA against r²SCAN+rVV10": {"on_each_member's_sign": {"agree": 7, "disagree": 0}, "on_each_pair's_order": {"agree": 21, "disagree": 0}, "mean_difference": 0.554, "mean_absolute_difference_as_percent_of_the_mean_size": 3.7, "mean_absolute_difference_in_changes_between_members_as_percent_of_their_mean_size": 13.6}, "HSE06 against r²SCAN+rVV10": {"on_each_member's_sign": {"agree": 7, "disagree": 0}, "on_each_pair's_order": {"agree": 21, "disagree": 0}, "mean_difference": -0.514, "mean_absolute_difference_as_percent_of_the_mean_size": 3.4, "mean_absolute_difference_in_changes_between_members_as_percent_of_their_mean_size": 8.4}, "r²SCAN against r²SCAN+rVV10": {"on_each_member's_sign": {"agree": 6, "disagree": 0}, "on_each_pair's_order": {"agree": 15, "disagree": 0}, "mean_difference": 0.0533, "mean_absolute_difference_as_percent_of_the_mean_size": 0.4, "mean_absolute_difference_in_changes_between_members_as_percent_of_their_mean_size": 4.0}}}, {"quantity": "the wurtzite phase's e33, in C/m²", "methods_and_checks": ["DFT, for one domain at 0 K, from structures that the learned potential PET-MAD proposed. Each functional has its own relaxations. This quantity wasn't checked against measurements in GaN."], "members": [{"member": "Sc", "r²SCAN+rVV10": 1.99, "r²SCAN": 1.86, "PBEsol": 1.96, "LDA": 2.11, "HSE06": 1.87}, {"member": "Y", "r²SCAN+rVV10": 2.07, "r²SCAN": 1.98, "PBEsol": 2.07, "LDA": 2.14, "HSE06": 2.03}, {"member": "Gd", "r²SCAN+rVV10": 1.67, "r²SCAN": 1.6, "PBEsol": 1.68, "LDA": 1.74, "HSE06": 1.64}, {"member": "La", "r²SCAN+rVV10": 1.25, "PBEsol": 1.37, "LDA": 1.34, "HSE06": 1.39}, {"member": "Lu", "r²SCAN+rVV10": 1.88, "r²SCAN": 1.77, "PBEsol": 1.82, "LDA": 1.9, "HSE06": 1.83}, {"member": "In", "r²SCAN+rVV10": 1.02, "r²SCAN": 0.95, "PBEsol": 0.95, "LDA": 1.01, "HSE06": 0.95}, {"member": "Er", "r²SCAN+rVV10": 1.94, "r²SCAN": 1.83, "PBEsol": 1.9, "LDA": 1.99, "HSE06": 1.86}], "agreement": {"margin": 0.015, "all methods": {"on_each_member's_sign": {"agree": 7, "disagree": 0}, "on_each_pair's_order": {"agree": 20, "disagree": 0, "too_close_to_tell": 1}}, "PBEsol against r²SCAN+rVV10": {"on_each_member's_sign": {"agree": 7, "disagree": 0}, "on_each_pair's_order": {"agree": 21, "disagree": 0}, "mean_difference": -0.01, "mean_absolute_difference_as_percent_of_the_mean_size": 2.8, "mean_absolute_difference_in_changes_between_members_as_percent_of_their_mean_size": 15.3}, "LDA against r²SCAN+rVV10": {"on_each_member's_sign": {"agree": 7, "disagree": 0}, "on_each_pair's_order": {"agree": 21, "disagree": 0}, "mean_difference": 0.0586, "mean_absolute_difference_as_percent_of_the_mean_size": 3.6, "mean_absolute_difference_in_changes_between_members_as_percent_of_their_mean_size": 11.2}, "HSE06 against r²SCAN+rVV10": {"on_each_member's_sign": {"agree": 7, "disagree": 0}, "on_each_pair's_order": {"agree": 20, "disagree": 0, "too_close_to_tell": 1}, "mean_difference": -0.0357, "mean_absolute_difference_as_percent_of_the_mean_size": 4.5, "mean_absolute_difference_in_changes_between_members_as_percent_of_their_mean_size": 18.6}, "r²SCAN against r²SCAN+rVV10": {"on_each_member's_sign": {"agree": 6, "disagree": 0}, "on_each_pair's_order": {"agree": 15, "disagree": 0}, "mean_difference": -0.0967, "mean_absolute_difference_as_percent_of_the_mean_size": 5.5, "mean_absolute_difference_in_changes_between_members_as_percent_of_their_mean_size": 7.0}}}, {"quantity": "the wurtzite phase's d33 with its plane clamped, in pm/V", "methods_and_checks": ["DFT, for one domain at 0 K, from structures that the learned potential PET-MAD proposed. Each functional has its own relaxations. This quantity wasn't checked against measurements in GaN."], "members": [{"member": "Sc", "r²SCAN+rVV10": 9.93, "r²SCAN": 9.07, "PBEsol": 10.27, "LDA": 10.75, "HSE06": 8.95}, {"member": "Y", "r²SCAN+rVV10": 11.2, "r²SCAN": 10.78, "PBEsol": 11.87, "LDA": 11.65, "HSE06": 10.98}, {"member": "Gd", "r²SCAN+rVV10": 8.44, "r²SCAN": 8.16, "PBEsol": 8.97, "LDA": 8.76, "HSE06": 8.37}, {"member": "La", "note": "Its own record lists a doubt. The wurtzite phase's softest strain has a modulus of 13 GPa in r²SCAN+rVV10, 23 GPa in PBEsol, 18 GPa in LDA and 28 GPa in HSE06, so the constants d that involve it are uncertain.", "r²SCAN+rVV10": 7.02, "PBEsol": 8.07, "LDA": 7.62, "HSE06": 7.85}, {"member": "Lu", "r²SCAN+rVV10": 9.53, "r²SCAN": 8.93, "PBEsol": 9.67, "LDA": 9.57, "HSE06": 9.3}, {"member": "In", "r²SCAN+rVV10": 3.24, "r²SCAN": 3.05, "PBEsol": 3.16, "LDA": 3.15, "HSE06": 3.0}, {"member": "Er", "r²SCAN+rVV10": 10.11, "r²SCAN": 9.55, "PBEsol": 10.5, "LDA": 10.36, "HSE06": 9.72}], "agreement": {"margin": 0.05, "all methods": {"on_each_member's_sign": {"agree": 7, "disagree": 0}, "on_each_pair's_order": {"agree": 19, "disagree": 2}}, "PBEsol against r²SCAN+rVV10": {"on_each_member's_sign": {"agree": 7, "disagree": 0}, "on_each_pair's_order": {"agree": 21, "disagree": 0}, "mean_difference": 0.434, "mean_absolute_difference_as_percent_of_the_mean_size": 5.4, "mean_absolute_difference_in_changes_between_members_as_percent_of_their_mean_size": 14.7}, "LDA against r²SCAN+rVV10": {"on_each_member's_sign": {"agree": 7, "disagree": 0}, "on_each_pair's_order": {"agree": 20, "disagree": 1}, "mean_difference": 0.341, "mean_absolute_difference_as_percent_of_the_mean_size": 4.3, "mean_absolute_difference_in_changes_between_members_as_percent_of_their_mean_size": 12.8}, "HSE06 against r²SCAN+rVV10": {"on_each_member's_sign": {"agree": 7, "disagree": 0}, "on_each_pair's_order": {"agree": 20, "disagree": 1}, "mean_difference": -0.186, "mean_absolute_difference_as_percent_of_the_mean_size": 5.0, "mean_absolute_difference_in_changes_between_members_as_percent_of_their_mean_size": 19.3}, "r²SCAN against r²SCAN+rVV10": {"on_each_member's_sign": {"agree": 6, "disagree": 0}, "on_each_pair's_order": {"agree": 15, "disagree": 0}, "mean_difference": -0.485, "mean_absolute_difference_as_percent_of_the_mean_size": 5.5, "mean_absolute_difference_in_changes_between_members_as_percent_of_their_mean_size": 9.8}}}, {"quantity": "the wurtzite phase's thickness coupling kt², in %", "methods_and_checks": ["DFT, for one domain at 0 K, from structures that the learned potential PET-MAD proposed. Each functional has its own relaxations. This quantity wasn't checked against measurements in GaN."], "members": [{"member": "Sc", "r²SCAN+rVV10": 13.9, "r²SCAN": 12.1, "PBEsol": 13.5, "LDA": 15.2, "HSE06": 12.4}, {"member": "Y", "r²SCAN+rVV10": 14.6, "r²SCAN": 13.6, "PBEsol": 14.7, "LDA": 15.3, "HSE06": 14.5}, {"member": "Gd", "r²SCAN+rVV10": 9.5, "r²SCAN": 8.8, "PBEsol": 9.7, "LDA": 10.0, "HSE06": 9.6}, {"member": "La", "r²SCAN+rVV10": 4.4, "PBEsol": 5.1, "LDA": 4.7, "HSE06": 5.6}, {"member": "Lu", "r²SCAN+rVV10": 13.4, "r²SCAN": 12.0, "PBEsol": 12.6, "LDA": 13.3, "HSE06": 13.0}, {"member": "In", "r²SCAN+rVV10": 3.0, "r²SCAN": 2.6, "PBEsol": 2.5, "LDA": 2.8, "HSE06": 2.7}, {"member": "Er", "r²SCAN+rVV10": 13.6, "r²SCAN": 12.3, "PBEsol": 13.3, "LDA": 13.9, "HSE06": 13.0}], "agreement": {"margin": 0.15, "all methods": {"on_each_member's_sign": {"agree": 7, "disagree": 0}, "on_each_pair's_order": {"agree": 17, "disagree": 2, "too_close_to_tell": 2}}, "PBEsol against r²SCAN+rVV10": {"on_each_member's_sign": {"agree": 7, "disagree": 0}, "on_each_pair's_order": {"agree": 21, "disagree": 0}, "mean_difference": -0.143, "mean_absolute_difference_as_percent_of_the_mean_size": 4.1, "mean_absolute_difference_in_changes_between_members_as_percent_of_their_mean_size": 11.1}, "LDA against r²SCAN+rVV10": {"on_each_member's_sign": {"agree": 7, "disagree": 0}, "on_each_pair's_order": {"agree": 20, "disagree": 0, "too_close_to_tell": 1}, "mean_difference": 0.4, "mean_absolute_difference_as_percent_of_the_mean_size": 4.7, "mean_absolute_difference_in_changes_between_members_as_percent_of_their_mean_size": 10.9}, "HSE06 against r²SCAN+rVV10": {"on_each_member's_sign": {"agree": 7, "disagree": 0}, "on_each_pair's_order": {"agree": 18, "disagree": 2, "too_close_to_tell": 1}, "mean_difference": -0.229, "mean_absolute_difference_as_percent_of_the_mean_size": 5.8, "mean_absolute_difference_in_changes_between_members_as_percent_of_their_mean_size": 16.9}, "r²SCAN against r²SCAN+rVV10": {"on_each_member's_sign": {"agree": 6, "disagree": 0}, "on_each_pair's_order": {"agree": 13, "disagree": 1, "too_close_to_tell": 1}, "mean_difference": -1.1, "mean_absolute_difference_as_percent_of_the_mean_size": 9.7, "mean_absolute_difference_in_changes_between_members_as_percent_of_their_mean_size": 13.2}}}, {"quantity": "the wurtzite phase's C33, in GPa", "methods_and_checks": ["DFT, for one domain at 0 K, from structures that the learned potential PET-MAD proposed. Each functional has its own relaxations. Against measurements, the stiffness of stress-free cells in r²SCAN+rVV10 had errors of −2 to +5% (5 values) in GaN."], "members": [{"member": "Sc", "r²SCAN+rVV10": 201.0, "r²SCAN": 205.0, "PBEsol": 191.0, "LDA": 196.0, "HSE06": 209.0}, {"member": "Y", "r²SCAN+rVV10": 185.0, "r²SCAN": 184.0, "PBEsol": 174.0, "LDA": 184.0, "HSE06": 184.0}, {"member": "Gd", "r²SCAN+rVV10": 198.0, "r²SCAN": 196.0, "PBEsol": 187.0, "LDA": 199.0, "HSE06": 196.0}, {"member": "La", "r²SCAN+rVV10": 179.0, "PBEsol": 169.0, "LDA": 176.0, "HSE06": 178.0}, {"member": "Lu", "r²SCAN+rVV10": 197.0, "r²SCAN": 199.0, "PBEsol": 188.0, "LDA": 199.0, "HSE06": 197.0}, {"member": "In", "r²SCAN+rVV10": 314.0, "r²SCAN": 310.0, "PBEsol": 299.0, "LDA": 321.0, "HSE06": 317.0}, {"member": "Er", "r²SCAN+rVV10": 192.0, "r²SCAN": 192.0, "PBEsol": 181.0, "LDA": 192.0, "HSE06": 192.0}], "agreement": {"margin": 1.5, "all methods": {"on_each_member's_sign": {"agree": 7, "disagree": 0}, "on_each_pair's_order": {"agree": 18, "disagree": 2, "too_close_to_tell": 1}}, "PBEsol against r²SCAN+rVV10": {"on_each_member's_sign": {"agree": 7, "disagree": 0}, "on_each_pair's_order": {"agree": 20, "disagree": 0, "too_close_to_tell": 1}, "mean_difference": -11.0, "mean_absolute_difference_as_percent_of_the_mean_size": 5.3, "mean_absolute_difference_in_changes_between_members_as_percent_of_their_mean_size": 4.7}, "LDA against r²SCAN+rVV10": {"on_each_member's_sign": {"agree": 7, "disagree": 0}, "on_each_pair's_order": {"agree": 18, "disagree": 2, "too_close_to_tell": 1}, "mean_difference": 0.143, "mean_absolute_difference_as_percent_of_the_mean_size": 1.3, "mean_absolute_difference_in_changes_between_members_as_percent_of_their_mean_size": 10.8}, "HSE06 against r²SCAN+rVV10": {"on_each_member's_sign": {"agree": 7, "disagree": 0}, "on_each_pair's_order": {"agree": 20, "disagree": 0, "too_close_to_tell": 1}, "mean_difference": 1.0, "mean_absolute_difference_as_percent_of_the_mean_size": 1.0, "mean_absolute_difference_in_changes_between_members_as_percent_of_their_mean_size": 8.8}, "r²SCAN against r²SCAN+rVV10": {"on_each_member's_sign": {"agree": 6, "disagree": 0}, "on_each_pair's_order": {"agree": 14, "disagree": 0, "too_close_to_tell": 1}, "mean_difference": -0.167, "mean_absolute_difference_as_percent_of_the_mean_size": 1.0, "mean_absolute_difference_in_changes_between_members_as_percent_of_their_mean_size": 7.9}}}]}